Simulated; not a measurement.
{"formula": "In3UBr2Cl6", "space_group": "C2/m", "property": "effective masses", "method": {"name": "r²SCAN+U without spin–orbit coupling or phonons, as the bare bands' conductivity masses, averaged over each edge's carriers at 300 K", "program": "Our DFT code and BoltzTraP2 26.3.1"}, "notes": ["A carrier's mass is the harmonic mean over directions.", "The distance to the next band is the least at one k-point, among the states within 0.1 eV of the edge.", "The moments are held in their order, which a real crystal may have lost at 300 K. Another order, even of nearly the same energy, can halve or double a heavy mass.", "Values are capped at 50 mₑ. A heavier mass is only rough, and the interpolation's noise can make it far too light.", "These masses can depend strongly on the U, and with the same U two codes differed by a quarter in one of our tests. Real carriers in such a crystal may hop as small polarons, which are left out.", "In reality an actinide's 5f bands are much changed by spin–orbit coupling and by correlation, which are left out, so the figures for any edge that is made of them are only a rough guide.", "The remaining notes are on the crystal's structure and ground state.", "The ground state's moments on uranium are the spins alone, without the orbital moments that spin–orbit coupling brings. The real moments on uranium, and their order, may be quite different, or they may vanish.", "The ground state's two gaps alone don't show whether spin–orbit coupling has inverted the bands.", "In our tests on UO₂, CeO₂ and CeF₃, the gap in r²SCAN+U was about 1 to 3 eV too narrow (against the measured gaps in Chen and Kaltsoyannis, J. Phys. Chem. C 126, 11426, 2022; Lukens et al., Chemical Science, 2023; and Itoh et al., Journal of Luminescence, 2009).", "With spin–orbit coupling a gap in r²SCAN+U is usually too narrow, unless the bands are inverted, so it needn't be nearer the real one than the gap without.", "r²SCAN+U can choose the wrong magnetic order, or give one to a crystal that really has none."], "caution": "Some of these results are doubtful; see the notes after them.", "values": {"electron_mass_mₑ": 0.69, "electron_masses_by_direction_mₑ": {"at 11° from [10−1]": 0.35, "along b": 0.76, "at 32° from the normal to the ab plane": 5.1}, "electron_density_of_states_mass_mₑ": 1.3, "effective_density_of_conduction_states_at_300_K_per_cm3": 3.7e+19, "distance_to_the_next_conduction_band_of_its_spin_eV": 0.02, "hole_mass_mₑ": "over 50", "hole_masses_by_direction_mₑ": {"along b": 19, "at 8° from [10−1]": "over 50", "at 28° from the normal to the ab plane": "over 50"}, "hole_density_of_states_mass_mₑ": 18, "effective_density_of_valence_states_at_300_K_per_cm3": 1.9e+21, "distance_to_the_next_valence_band_of_its_spin_eV": 0.0}, "structure": {"cell": {"a": 16.166, "b": 7.864, "c": 6.123, "beta": 94.29}, "sites": [["In", "2a", 0, 0, 0], ["In", "4f", 0.25, 0.25, 0.5], ["U", "2d", 0, 0.5, 0.5], ["Br", "4i", 0.1359, 0, 0.8009], ["Cl", "4i", 0.3537, 0, 0.2508], ["Cl", "8j", 0.0681, 0.2438, 0.2513]], "relaxed_in": "r²SCAN+U (U = 1 eV on uranium)", "starting_structure": "a calculated one from the Alexandria database"}, "ground_state": {"method": "r²SCAN+U", "program": "our DFT code", "energy_above_hull_meV_per_atom": 96, "magnetic_order": "antiferromagnetic", "kind_of_order_is_decided_in_this_method": false}, "repeats": [{"of": "a calculation of effective masses", "report": ["Carrier masses, on the structure that our DFT code relaxed, by BoltzTraP2 on VASP's bands in r²SCAN+U without spin–orbit coupling, whose gap is 0.23 eV. They are averaged over the carriers in all of a band edge's valleys at 300 K, with one relaxation time.", "Electrons: 0.36 mₑ at 11° from [10−1], 0.73 along b and 5.10 at 32° from the normal to the ab plane, with a harmonic mean of 0.69. Their density-of-states mass, with all bands and valleys, is 1.31 mₑ. At the edge's own wavevector, the next band of its spin lies 0.04 eV higher. Among the states within 0.1 eV of the edge, that vertical distance falls to about 0.02 eV.", "Holes: 8.09 mₑ along b, 140 at 12° from [10−1] and 620 at 33° from the normal to the ab plane, with a harmonic mean of 22.7. Their density-of-states mass, with all bands and valleys, is 14.1 mₑ. At the edge's own wavevector, the next band of its spin lies 0.05 eV lower. Among the states within 0.1 eV of the edge, that vertical distance falls to zero.", "A mass over 50 mₑ is only rough, and the interpolation's noise can make it far too light.", "The magnetic cell is twice as large as the crystal's primitive cell. That folds the bands, so the next band can be the same one, brought from another wavevector.", "Each run chooses its own uniform k-mesh, which here has 72 points, so part of any difference from another run may be the mesh's.", "These masses can depend strongly on the U, and with the same U two codes differed by a quarter in one of our tests. Real carriers in such a crystal may hop as small polarons, which are left out.", "In reality an actinide's 5f bands are much changed by spin–orbit coupling and by correlation, which are left out, so the figures for any edge that is made of them are only a rough guide.", "VASP can't search for the lowest filling of the f orbitals, so it was started from the one that our DFT code found, and kept that."], "run_times": {"this_calculation": ["Our DFT code, r²SCAN+U single point, 3 runs (24 atoms, spin-polarised): from 24 s (16 k-points) to 91 s (60 k-points) on 16 vCPUs, summing to 2.8 min.", "Our DFT code, r²SCAN+U single point, 2 runs (24 atoms, 12 k-points, spin-polarised, light settings): 60 to 69 s each on 4 vCPUs (Intel Xeon).", "Our DFT code, r²SCAN+U search for the lowest filling of the orbitals (24 atoms, 4 k-points, spin-polarised, light settings): 57 s on 4 vCPUs (Intel Xeon).", "BoltzTraP2, band interpolation and Boltzmann transport (24 atoms, 10 bands, 658 irreducible k-points): 18 s on 4 vCPUs (AMD EPYC)."]}}], "notes_on_the_results": {"notes": ["Holes: 18.6 mₑ along b, 270 at 8° from [10−1] and 810 at 28° from the normal to the ab plane, with a harmonic mean of 51. Their density-of-states mass, with all bands and valleys, is 18.0 mₑ. At the edge's own wavevector, the next band of its spin lies 0.04 eV lower. Among the states within 0.1 eV of the edge, that vertical distance falls to zero.", "The gap of these bands, 0.37 eV, is well under HSE06's, 0.82, so their edges may be other states than the real ones, or have other shapes.", "The magnetic cell is twice as large as the crystal's primitive cell. That folds the bands, so the next band can be the same one, brought from another wavevector.", "The remaining notes are on the crystal's structure and ground state.", "The crystal's relaxation moved far from the starting structure.", "The magnetic order is undecided, since the lowest states are too close to rank with confidence."], "on_the_method": {"known_error": "We have no test on magnets or on bands as narrow as its holes', whose masses depend strongly on the functional and the U, and whose real carriers often hop as small polarons."}}, "run_times": {"this_property": ["Our DFT code, r²SCAN+U single point with band energies, 6 runs (24 atoms, 72 k-points, spin-polarised): from 1.7 min (bands at 23 k-points) to 9.4 min (bands at 248 k-points) on 16 vCPUs (Intel Xeon), summing to 37 min.", "BoltzTraP2, band interpolation and Boltzmann transport (24 atoms, 10 bands, 649 irreducible k-points): 12 s on 4 vCPUs (Intel Xeon).", "Together these used 9.9 vCPU-hours."]}}